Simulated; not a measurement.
{"formula": "NbS2", "space_group": "P6_3mc", "property": "magnetic moments under pressure", "method": {"name": "r²SCAN+rVV10, from cells of slightly less and more volume with the shape and atoms relaxed, at 0 K", "program": "dft", "known_error": "In our tests of r²SCAN on three strongly magnetic metals, the net moment's fall with pressure was within 12% of the measured one in two of them, but three times too small in YFe₂, and in 29 crystals whose d ln m/d ln V was 1 or more, another meta-GGA found no magnetic order in half, and typically differed by a factor of two in the rest."}, "notes": ["Its molecules, chains or layers are only weakly bound to one another, so the modulus, and any slope per GPa, is rough.", "The remaining notes are on the crystal's structure and ground state.", "r²SCAN+rVV10 can give a metal moments that are too large, or that the real one lacks, and can choose the wrong order."], "caution": "The crystal's structure or ground state is in some doubt; see the notes after the results.", "structure": {"cell": {"a": 3.344, "c": 24.356}, "sites": [["Nb", "2b", "1/3", "2/3", 0], ["Nb", "2b", "1/3", "2/3", 0.2485], ["S", "2a", 0, 0, 0.0638], ["S", "2a", 0, 0, 0.4358], ["S", "2b", "1/3", "2/3", 0.6846], ["S", "2b", "1/3", "2/3", 0.8126]], "relaxed_in": "r²SCAN+rVV10", "starting_structure": "a calculated one from the Alexandria database"}, "values": {"log_moment_slope_with_log_volume": 0.89, "hydrostatic_bulk_modulus_GPa": 37.3}, "measured": ["Measured on NbS2 (3-layer polytype, R3m): bulk modulus 57 GPa (powder X-ray diffraction in a diamond anvil cell to 14 GPa).", "Measured on NbS2 (phase not stated): bulk modulus 57 GPa."], "ground_state": {"method": "r²SCAN+rVV10", "program": "dft", "energy_above_hull_meV_per_atom": 0, "magnetic_order": "ferromagnetic", "kind_of_order_is_decided_in_this_method": false}, "notes_on_the_results": {"notes": ["With 2% less and more volume (steps of 0.02 in ln V), and the shape and atoms relaxed, in the same magnetic order, the pressure changes by +0.84 and −0.65 GPa, which is a bulk modulus of 37.3 GPa. Each 1% of volume changes a by 0.11% and c by 0.77%.", "The integral of the spin density's size, which is 0.30 μB per atom, changes by −1.98% when squeezed and by +1.59% when stretched, so d ln m/d ln V is 0.89. The net moment changes by −0.015 and +0.012 μB per formula unit.", "The remaining notes are on the crystal's structure and ground state.", "The crystal's relaxation moved far from the starting structure.", "The crystal's relaxation began in space group C222_1 with 12 atoms in the primitive cell, and didn't keep that symmetry, though it ended within 0.03 Å of some that it had lacked.", "The magnetic order is undecided, since the lowest states are too close to rank with confidence."]}, "run_times": {"this_property": ["r²SCAN+rVV10 relaxation in a fixed cell, 9 runs (12 atoms, 450 k-points, spin-polarised): from 64 s (1 step) to 2.9 min (4 steps) on 16 vCPUs, summing to 18 min."]}}